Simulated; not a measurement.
{"formula": "CaSb", "space_group": "P-62m", "property": "Mössbauer parameters", "of": {"nucleus": "121Sb"}, "method": {"name": "r²SCAN+rVV10", "program": "dft", "known_error": "In our tests its isomer shifts missed 16 measured ones by 0.5 mm/s on average, and its quadrupole couplings missed 83 measured ones of various elements, three of them Sb's, by 10% in the median."}, "notes": ["The parameters are for atoms at rest. Velocities are for the γ ray of 37.13 keV. The coupling is eQVzz, for the ground level's tabulated quadrupole moment Q of −543 mb (Stone, IAEA, INDC(NDS)-0833, 2021). A site's number counts its element's sites in the structure's order.", "The isomer shift is against InSb, from the density at the nucleus by a straight line that is fitted to the measured shifts of 16 sites. In our tests that line put InSb itself at +0.47 mm/s, and not at zero. How well it ranks similar crystals hasn't been tested.", "Spin–orbit coupling is left out, which can move the gradients at and beside Sb. In our tests it moved some heavy elements' by next to nothing, and Bi's in Bi₂Se₃ by over half."], "values": {"sites": {"Sb1": {"isomer_shift_mm_per_s": 0.48, "quadrupole_coupling_mm_per_s": -20.45, "Vzz_1e21_V_per_m2": 46.6, "asymmetry": 0, "Vzz_axis": "along c (towards a neighbouring Sb)"}, "Sb2": {"isomer_shift_mm_per_s": 0.3, "quadrupole_coupling_mm_per_s": -19.78, "Vzz_1e21_V_per_m2": 45.1, "asymmetry": 0, "Vzz_axis": "along c (towards a neighbouring Sb)"}}, "mean_isomer_shift_mm_per_s": 0.36}, "structure": {"cell": {"a": 8.354, "c": 6.381}, "sites": [["Ca", "3f", 0.3252, 0, 0], ["Ca", "3g", 0.6552, 0, 0.5], ["Sb", "2e", 0, 0, 0.2723], ["Sb", "4h", "1/3", "2/3", 0.2391]], "relaxed_in": "r²SCAN+rVV10", "starting_structure": "a guess, made by putting other elements into another crystal's structure, and relaxing or resizing it with learned potentials"}, "ground_state": {"method": "r²SCAN+rVV10", "program": "dft", "energy_above_hull_meV_per_atom": 0, "magnetic_order": "none"}, "notes_on_the_results": {"notes": ["By Löwdin's projections, Sb1's valence shell holds 1.62 s and 3.97 p electrons, of which the p orbital along the axis of Vzz holds 0.95 electrons, and the two across it 1.51 each on average; Sb2's valence shell holds 1.62 s and 3.98 p electrons, of which the p orbital along the axis of Vzz holds 0.98 electrons, and the two across it 1.50 each on average. These counts move charge from anions to cations, so they compare only between sites with like neighbours, and to about 0.03 electron. In our tests such counts followed large changes of a gradient, but not always those of about 10%. In a few test crystals an s electron was worth about −19 mm/s of shift, and a p electron +1."]}, "run_times": {"this_property": ["r²SCAN+rVV10 single point with electric field gradients (12 atoms, 640 k-points): 19 s on 16 vCPUs (AMD EPYC).", "r²SCAN+rVV10 single point with electric field gradients (12 atoms, 288 k-points): 42 s on 4 vCPUs (AMD EPYC).", "r²SCAN+rVV10 single point (12 atoms, 288 k-points): 61 s on 4 vCPUs (AMD EPYC).", "Together these used 12 vCPU-minutes."]}}